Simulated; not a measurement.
{"formula": "Ba2Se3S", "space_group": "P1", "property": "relaxed structure and formation energy", "method": {"name": "r²SCAN+rVV10", "program": "dft", "known_error": "On compounds with a large volume per atom in our tests, it missed measured formation enthalpies by 0.06 eV per atom and volumes by 1.7% on average. Its competing phases and elements may have used one too. Put on one zero, their energies agreed within 0.13 meV per atom in nine of ten, but about one magnetic run in fifty ended in another state."}, "notes": ["A learned potential took the relaxation's first steps, and DFT finished it. No distortion of lower symmetry was looked for, except any that an order of spins or orbitals brings, so the crystal may be unstable against one.", "The hull is built from a list of measured and predicted phases of these elements, in the same method. Most of those were relaxed by a learned potential and then loosely by DFT, which in a few left the potential's cell as it was.", "A label such as Ba1 counts that element's sites, in the structure's order.", "The formation energy is relative to bcc Ba, trigonal Se and orthorhombic S₈.", "Our list of phases has no other structure of this formula, so none was compared.", "The gap in r²SCAN+rVV10 is typically 20 to 30% too narrow, by our tests."], "values": {"formation_energy_eV_per_atom": -1.637, "energy_above_hull_meV_per_atom": 24, "cohesive_energy_eV_per_atom": 4.24, "band_gap_eV": 1.11, "gap_is_direct": false, "least_direct_gap_eV": 1.31, "density_g_per_cm3": 4.69, "volume_Å3_per_atom": 32.09, "magnetic_order": "none", "dimensions_of_bonding": 3, "is_polar": true, "nearest_neighbours_Å": {"Se–S": 2.27, "Se–Se": 2.42, "Ba–Se": 3.22, "Ba–S": 3.23}, "neighbours": {"Ba1": "6 Se at 3.22 to 3.37 Å and 2 S at 3.29 and 3.30 Å", "Ba2": "2 S at 3.23 and 3.29 Å and 6 Se at 3.26 to 3.37 Å", "Se1": "1 Se at 2.42 Å and 4 Ba at 3.26 to 3.37 Å", "Se2": "1 Se at 2.42 Å and 4 Ba (1 at 3.25, 1 at 3.32 and 2 at 3.37 Å)", "Se3": "1 S at 2.27 Å and 4 Ba at 3.22 to 3.32 Å", "S": "1 Se at 2.27 Å and 4 Ba (1 at 3.23, 2 at 3.29 and 1 at 3.30 Å)"}, "lowest_mixture_of_other_formulas": [{"formula": "BaSe3", "space_group": "P-42_1m", "share_of_atoms": 0.667, "formation_energy_eV_per_atom": -1.266, "structure_is_from": "the Materials Project"}, {"formula": "BaS", "space_group": "Fm-3m", "share_of_atoms": 0.333, "formation_energy_eV_per_atom": -2.448, "structure_is_from": "the Materials Project"}], "energy_above_that_mixture_meV_per_atom": 24}, "structure": {"cell": {"a": 4.877, "b": 5.402, "c": 8.501, "alpha": 85.95, "beta": 73.9, "gamma": 63.67}, "sites": [["Ba", "1a", 0, 0, 0], ["Ba", "1a", 0.2397, 0.4988, 0.4918], ["Se", "1a", 0.6194, 0.0321, 0.7171], ["Se", "1a", 0.6194, 0.4638, 0.7746], ["Se", "1a", 0.839, 0.5493, 0.2227], ["S", "1a", 0.3908, 0.9561, 0.2679]], "relaxed_in": "r²SCAN+rVV10", "before_relaxation": {"source": "a calculated one from the Open Quantum Materials Database", "space_group": "P1", "cell": {"a": 4.977, "b": 5.406, "c": 8.685, "alpha": 85.32, "beta": 73.86, "gamma": 63.21}, "sites": [["Ba", "1a", 0, 0, 0], ["Ba", "1a", 0.2396, 0.5006, 0.4905], ["Se", "1a", 0.6169, 0.0305, 0.7176], ["Se", "1a", 0.6224, 0.469, 0.7727], ["Se", "1a", 0.8432, 0.545, 0.2234], ["S", "1a", 0.3937, 0.9555, 0.2666]]}}, "notes_on_the_results": {"notes": ["The relaxed crystal is itself among the listed phases, one from OQMD.", "No moments survive from a start with parallel spins.", "The band gap is indirect, from the zone-boundary point k = (0.5, 0, 0) to a point near k = (0.4, 0.5, 0.32). The least direct gap lies at the zone-boundary point k = (0.5, 0, 0). Here k is in the reciprocal axes of the conventional cell."]}, "run_times": {"relaxation_and_ground_state": ["The learned potential PET-MAD, first guess at the structure, which DFT may not use (6 atoms): 17 s on 4 vCPUs (AMD EPYC).", "r²SCAN+rVV10 single point (6 atoms, 60 k-points, spin-polarised): 23 s on 4 vCPUs (AMD EPYC).", "r²SCAN+rVV10 single point (6 atoms, 224 k-points): 13 s on 16 vCPUs (AMD EPYC).", "r²SCAN+rVV10 relaxation (6 atoms, 60 k-points, 5 steps): 11 s on 16 vCPUs (AMD EPYC).", "r²SCAN+rVV10 single point with band energies (6 atoms, 60 k-points, bands at 192 k-points): 15 s on 16 vCPUs (AMD EPYC).", "r²SCAN+rVV10 single point with band energies, 2 runs (6 atoms, 60 k-points): 17 s (bands at 15 k-points) and 19 s (bands at 52 k-points) on 4 vCPUs (AMD EPYC).", "Together these used 15 vCPU-minutes."]}}